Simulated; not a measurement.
{"formula": "SrCuAs", "space_group": "P6_3/mmc", "property": "Seebeck coefficient against doping and temperature", "of": {"carriers": "electrons"}, "method": {"name": "Boltzmann equation at a constant relaxation time, on r²SCAN's bands with spin–orbit coupling", "program": "The DFT code and BoltzTraP2 26.3.1", "known_error": "In our tests on six undoped semimetals at 300 K, it had the wrong sign in four, and missed the measured coefficients by 9 to 177 μV/K. In later tests with the DFT code on ScAs and WSi₂, whose bands overlap by over 1 eV, it had the right signs, and missed their small coefficients by up to 7 μV/K. In our tests on 18 doped crystals with gaps under 1 eV in r²SCAN, it missed 76 measured coefficients by 24 μV/K in the median, and nine in ten by under 100. Our checks add no k-points between the lines that a note describes, so a value can occasionally be off by several times what they show, above all where many bands cross near an edge, as in a supercell."}, "notes": ["The undoped values hang on the gap, and the coefficient above all on the assumption that electrons and holes have the same relaxation time.", "Each mass is that of one parabolic band with as many electrons and the same conductivity or Seebeck coefficient. Those are of the electrons alone, and count the undoped crystal's own among them.", "The values without an axis are for grains of all orientations side by side.", "While one sign of carrier conducts, the coefficient depends on how the relaxation time changes with energy, and not on its length. The second set of values has scattering in proportion to the density of states, which in doped crystals missed measurements by more, nearly always falling short, and sometimes had the wrong sign.", "Doping only moves the Fermi level in the static crystal's bands, which is crude at 10²¹ per cm³. Phonon drag and polarons are left out, and whether the crystal can be so doped or so heated isn't calculated."], "caution": "Some of these results are doubtful; see the notes after them.", "values": {"net_doping_per_cm3": [1e+18, 1e+19, 1e+20, 1e+21], "seebeck_coefficient_microvolt_per_K": {"300 K": [35, -187, -189, -55], "600 K": [55, 19, -190, -108], "900 K": [51, 39, -86, -149]}, "seebeck_coefficient_with_scattering_by_density_of_states_microvolt_per_K": {"300 K": [136, 152, -104, -28], "600 K": [118, 122, 82, -51], "900 K": [107, 109, 112, -41]}, "seebeck_coefficient_by_axis_microvolt_per_K": {"a": {"300 K": [36, -184, -186, -52], "600 K": [61, 26, -184, -104], "900 K": [61, 50, -73, -144]}, "c": {"300 K": [24, -218, -219, null], "600 K": [-9, null, -243, null], "900 K": [null, null, -186, null]}}, "conductivity_over_relaxation_time_1e18_per_ohm_m_s": {"300 K": [0.56, 0.62, 4.0, 34], "600 K": [3.1, 3.0, 4.4, 32], "900 K": [7.3, 7.2, 7.1, 31]}, "conductivity_over_relaxation_time_by_axis_1e18_per_ohm_m_s": {"a": {"300 K": [0.77, 0.86, 5.4, 44], "600 K": [4.3, 4.1, 5.9, 42], "900 K": [10, 9.8, 9.5, 39]}, "c": {"300 K": [0.14, 0.16, 1.1, null], "600 K": [0.84, 0.82, 1.5, null], "900 K": [1.9, 1.9, 2.4, null]}}, "undoped_seebeck_coefficient_microvolt_per_K": {"300 K": 62, "600 K": 59, "900 K": 53}, "undoped_seebeck_coefficient_with_scattering_by_density_of_states_microvolt_per_K": {"300 K": 131, "600 K": 118, "900 K": 107}, "undoped_seebeck_coefficient_by_axis_microvolt_per_K": {"a": {"300 K": 63, "600 K": 65, "900 K": 62}, "c": {"300 K": 55, "600 K": -4, "900 K": null}}, "undoped_conductivity_over_relaxation_time_1e18_per_ohm_m_s": {"300 K": 0.59, "600 K": 3.2, "900 K": 7.3}, "undoped_conductivity_over_relaxation_time_by_axis_1e18_per_ohm_m_s": {"a": {"300 K": 0.81, "600 K": 4.3, "900 K": 10}, "c": {"300 K": 0.15, "600 K": 0.84, "900 K": 1.9}}, "undoped_carriers_of_each_sign_per_cm3": {"300 K": 3.6e+18, "600 K": 2.2e+19, "900 K": 5.7e+19}, "fermi_level_above_the_conduction_band_bottom_eV": {"300 K": [-0.08, -0.05, 0.02, 0.17], "600 K": [-0.12, -0.1, -0.03, 0.15], "900 K": [-0.15, -0.14, -0.08, 0.13]}, "conductivity_mass_in_electron_masses": {"300 K": [0.7, 0.7, 0.71, 0.83], "600 K": [0.76, 0.76, 0.77, 0.87], "900 K": [0.84, 0.84, 0.84, 0.93]}, "seebeck_mass_in_electron_masses": {"300 K": [2.0, 2.0, 1.9, 1.9], "600 K": [1.9, 1.9, 1.9, 2.0], "900 K": [2.0, 2.0, 2.0, 2.1]}, "highest_power_factor_over_relaxation_time_1e10_W_per_m_K2_s": {"300 K": 15, "600 K": 38, "900 K": 68}, "doping_at_that_power_factor_per_cm3": {"300 K": 2e+20, "600 K": 7e+20, "900 K": 1e+21}, "seebeck_coefficient_at_that_power_factor_microvolt_per_K": {"300 K": -143, "600 K": -129, "900 K": -149}, "gap_of_these_bands_eV": 0.07}, "structure": {"cell": {"a": 4.248, "c": 8.566}, "sites": [["Sr", "2a", 0, 0, 0], ["Cu", "2c", "1/3", "2/3", 0.25], ["As", "2d", "1/3", "2/3", 0.75]], "relaxed_in": "r²SCAN", "starting_structure": "a calculated one from the Materials Project"}, "ground_state": {"method": "r²SCAN", "program": "dft", "energy_above_hull_meV_per_atom": 0, "magnetic_order": "none"}, "notes_on_the_results": {"notes": ["The undoped crystal's own electrons and holes change the coefficient by 10 μV/K or more up to 10¹⁹ per cm³ at 300 K, up to 10²⁰ at 600 K and up to 10²⁰ at 900 K, and the second set's often at heavier doping and lower temperature too. Those values, of which some even have their sign reversed, hang on the gap, and on giving electrons and holes the same relaxation time. r²SCAN usually makes a gap too narrow. HSE06 gives these bands a gap of 0.49 eV.", "The bands have a gap of 0.07 eV, against a gap of 0.11 eV without spin–orbit coupling. A narrow gap or an overlap can change much with the method, and these results with it.", "Within 0.3 eV of their bottom, the conduction bands have minima at M (3 valleys). Valleys with a barrier of under 15 meV between them count as one. Where two bands cross, the interpolation can make the crossing look like a valley.", "The sums count the calculated bands' states within 1.2 eV of the band edges, with BoltzTraP2's limit on the Fermi function's argument (fd._FD_XMAX) set to 60. For the second set, our script finds the mean squared velocity at each energy in bins of 0.005 meV, on up to eight randomly shifted k-meshes.", "BoltzTraP2 interpolated the bands from 249 k-points that symmetry leaves distinct, and misses further points near the edges by about 1 meV. The crystal's lattice planes lie up to 8.6 Å apart, so each k-point near a band edge was put on a line of 20 across the zone, at right angles to those planes. As a check, the sums were repeated with lines of half as many, and with a Fourier series that is smoother from one line to the next, and on a coarser mesh of the interpolated bands, each time with other random shifts. That changes the given tables of Seebeck coefficients and conductivities by 5% or less, with a coefficient's size taken as at least 86 μV/K and at most 500. Any that it changes by over 5%, or doesn't give, is null, as is an axis's coefficient wherever its conductivity is. So is any mass or power factor that rests on one, or itself changes by over 10%, or whose best doping isn't settled.", "The highest power factor is sought among the dopings of 10¹⁷ to 10²¹ per cm³ that give the coefficient the carriers' own sign, and leave the Fermi level within 0.5 eV of the gap. At 900 K it is still rising at one of those limits.", "The remaining notes are on the crystal's structure and ground state.", "In r²SCAN, a gap as narrow as this crystal's is often half the real one, or less."]}, "run_times": {"this_property": ["r²SCAN+SOC single point with band energies, 3 runs (6 atoms, 196 k-points): from 8 s (bands at 36 k-points) to 14 s (bands at 91 k-points) on 16 vCPUs (AMD EPYC), summing to 31 s.", "r²SCAN+SOC single point with band energies, 2 runs (6 atoms, 196 k-points): 13 s (bands at 6 k-points) and 2.5 min (bands at 135 k-points) on 4 vCPUs.", "BoltzTraP2, band interpolation and Boltzmann transport, 4 runs (6 atoms, 7 bands): from 34 s to 57 s (both of those: 249 irreducible k-points) on 4 vCPUs (AMD EPYC), summing to 3.1 min.", "BoltzTraP2, band interpolation and search for valleys (6 atoms, 7 bands, 120 irreducible k-points): 14 s on 4 vCPUs (Intel Xeon).", "Together these used 33 vCPU-minutes."]}}